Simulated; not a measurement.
{"material": "amorphous Zr₆₄Y₃₆ oxynitride with 50% N", "nominal_atomic_percent": {"N": 29.64, "O": 29.64, "Y": 14.66, "Zr": 26.06}, "how_its_cells_were_made": "The learned potential PET-MAD-S 1.6 cooled 6 melts of about 100 atoms (starting temperature 4000 to 4400 K) at 95 to 790 K/ps, with its pressure corrected to DFT's, to 45% of their starting temperature, and then to 300 K in a few ps. VASP, in r²SCAN+rVV10 without spin, then relaxed each glass's atoms and volume at 0 K. Springs kept the hot anions from pairing. So fast a quench leaves more disorder than a real glass has, and the composition may really crystallise or unmix.", "cells": 6, "density": {"method": "The volume that VASP's r²SCAN+rVV10 gave after the learned potential's quench.", "known_error": "It was 4% from the measured density (root mean square) in 45 oxide glasses and dense films.", "g_per_cm3": 5.33}, "thermal_conductivity": {"method": "Calculated by the harmonic theory of Allen and Feldman, in r²SCAN+rVV10 without spin, by our plane-wave PAW DFT code. That relaxed each cell's atoms again at its volume, to 0.003 eV/Å, and found its force constants by perturbation theory, at 500 eV and Γ. They were interpolated to 4×4×4 wavevectors, with the long-ranged forces of the Born charges. A mode's diffusivity sums its couplings to the others by the heat flux, and we gave that sum's delta function a Gaussian's standard deviation of 1 to 1.1 meV, which is four spacings of the lower half of the modes. The modes have Bose–Einstein statistics, and the structure is frozen at every temperature. Anharmonicity, the long free paths of sound waves, any electrons' heat and a film's interfaces are left out.", "known_error": "It usually reads low, and it failed its check on films. For about 55 bulk oxide glasses at room temperature, it gave a median 0.8 of the measured value, and 0.65 to 1.1 for eight in ten. About a quarter of those were measured as diffusivities, which we multiplied by our own heat capacities. For 19 oxide and nitride films the median was 0.8 too, but that range was 0.5 to 1.6, and it predicted the changes between one laboratory's films no better than assuming none. In–Zn and In–Ga–Zn oxides read 0.45 to 0.75, and no oxide of Hf or Zr could be checked. Other temperatures are nearly unchecked, and the cold values can be much lower still, as Si₃N₄'s was at 100 K.", "numerical_tests": "In tests on three to fourteen oxide cells each, other k-points, a higher cutoff or HSE06 moved the value at 300 K by under 2%. Twice the atoms moved Al₂O₃'s by 2%, and SiO₂'s by −1 ± 8%. VASP's force constants, with our own sum, agreed within 3% in two cells.", "cautions": ["Some of these results are doubtful; see the notes after them."], "at_300_k_w_per_m_k": 0.928, "its_standard_error_over_the_cells": 0.01, "by_cell_at_300_k_w_per_m_k": {"1": 0.936, "2": 0.901, "3": 0.895, "4": 0.951, "5": 0.948, "6": 0.934}, "thermal_diffusivity_at_300_k_mm2_per_s": 0.411, "by_temperature_w_per_m_k": {"100 K": 0.487, "150 K": 0.665, "200 K": 0.787, "250 K": 0.87, "300 K": 0.928, "400 K": 0.997, "500 K": 1.03, "600 K": 1.06}, "notes_on_the_results": {"cautions": ["In cell 1, the Bragg reflections are near or over our limit for a glass, so there may be some crystalline order.", "In cell 3, some interpolated modes away from Γ are imaginary, and are left out."]}}, "minimum_thermal_conductivity": {"method": "Cahill and Pohl's formula, for comparison, with the speeds of sound from Voigt's averages of VASP's r²SCAN+rVV10 elastic constants. For those a learned potential proposed how the ions follow a strain.", "known_error": "For about 75 oxides and nitrides, the value at 300 K was a median 1.0 times the measured one, and 0.7 to 1.6 for eight in ten. Such cells' Young's moduli average about a fifth under the measured ones, so the speeds are probably a tenth low.", "longitudinal_and_transverse_speeds_km_per_s": [5.7, 3.0], "at_300_k_w_per_m_k": 0.97, "at_high_temperature_w_per_m_k": 1.1}, "thermodynamics": {"method": "Our harmonic sums over the same r²SCAN+rVV10 modes of our DFT code, at constant volume.", "known_error": "They weren't checked against measurements. They leave out anharmonicity, expansion, the glass transition and the configurational entropy.", "heat_capacity_j_per_g_k": {"100 K": 0.174, "150 K": 0.267, "200 K": 0.337, "250 K": 0.387, "300 K": 0.423, "400 K": 0.468, "500 K": 0.493, "600 K": 0.508}, "vibrational_entropy_at_300_k_j_per_k_and_mole_of_atoms": 20.2, "zero_point_energy_mev_per_atom": 64.8}, "vibrations": {"method": "Our sums over the same harmonic r²SCAN+rVV10 modes and Allen–Feldman diffusivities of our DFT code, with the cells pooled. A participation ratio is 1 where all atoms share a mode's energy equally.", "known_error": "They weren't checked against measurements. In four cells of various glasses, VASP's wavenumbers agreed within about 5 cm⁻¹ (root mean square). So small a cell describes the lowest band poorly, and overstates a localised mode's participation ratio.", "columns": ["per cent of the modes", "their mean diffusivity in mm²/s", "per cent of the conductivity at 300 K", "their mean participation ratio at Γ", "per cent of the infrared intensity at Γ, by the Born charges of every cell"], "by_wavenumber_per_cm": {"0 to 50": [1.4, 1.21, 5.4, 0.17, 0.2], "50 to 100": [6.3, 0.679, 13.2, 0.3, 0.9], "100 to 150": [10.1, 0.55, 16.9, 0.31, 1.7], "150 to 200": [10.4, 0.485, 15.0, 0.35, 3.3], "200 to 250": [9.1, 0.427, 11.1, 0.39, 6.0], "250 to 300": [8.7, 0.335, 8.0, 0.4, 10.4], "300 to 350": [8.0, 0.284, 5.9, 0.38, 13.5], "350 to 400": [7.4, 0.304, 5.4, 0.32, 15.5], "400 to 450": [7.9, 0.303, 5.4, 0.31, 13.8], "450 to 500": [7.4, 0.287, 4.4, 0.29, 10.7], "500 to 550": [6.1, 0.284, 3.3, 0.29, 9.6], "550 to 600": [4.6, 0.284, 2.3, 0.29, 6.9], "600 to 650": [3.6, 0.257, 1.4, 0.26, 2.5], "650 to 700": [3.2, 0.284, 1.3, 0.23, 1.5], "700 to 750": [3.0, 0.207, 0.8, 0.16, 1.6], "750 to 800": [1.9, 0.113, 0.2, 0.08, 1.0], "800 to 850": [0.6, 0.048, 0.0, 0.05, 0.6], "850 to 900": [0.1, 0.098, 0.0, 0.02, 0.3]}}, "dielectric_response": {"method": "Perturbation theory in r²SCAN+rVV10 by our DFT code, on a shifted 2×2×2 mesh, with the ions' part from the harmonic modes at Γ. One soft mode can dominate that part in a cell, so these are medians over every cell.", "known_error": "These weren't themselves checked against measurements. In 356 oxide cells both constants were a median 2% above those of a method in VASP, whose static constant erred by about 25% against measured oxides. That one was 1.6 to 1.8 times too high for five of nine films with much La or Zr, and only 0.4 to 0.6 of the four highest measured constants, those of Nb₂O₅, SrTa₂O₆, LaLuO₃ and a bismuth borate.", "electronic_dielectric_constant": 5.93, "static_dielectric_constant": 28.1, "mean_born_charges_e": {"N": -3.34, "O": -2.73, "Y": 3.88, "Zr": 4.72}}, "notes_on_the_results": {"remarks": ["4 of the 6 melts showed Bragg peaks at first, and ended amorphous only when cooled again, faster."]}, "run_times": ["r²SCAN+rVV10 relaxation, perturbation theory with a field and Allen–Feldman sums in our DFT code, 6 runs (96 to 103 atoms): 411 to 875 s each on 16 vCPUs (AMD EPYC)."]}